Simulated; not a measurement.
{"formula": "Ba2Ga2SiO7", "space_group": "P2_1", "property": "surface energy and band edges", "of": {"face": "(1 0 0)", "termination": "half a plane of Ba, with O at 1.11 Å beneath it as cut"}, "method": {"name": "r²SCAN on a slab, with HSE06 for the band edges that are marked so", "program": "dft", "known_error": "In our tests on ten faces, ionisation energies were on average 0.4 eV off in HSE06 and 0.8 in r²SCAN, and up to 1.1 and 1.7 too low (MgO), and seven faces' affinities 0.3 and 0.4 eV off on average, and up to 0.9 and 1.2; the surface energy is untested."}, "notes": ["The cut leaves half of one plane on each side, and a face that ends in a whole plane can have very different values.", "The cut breaks 24.1 Ba–O (2.57 to 3.19 Å) bonds per nm², for the two new faces together.", "The slab is bare and stoichiometric. A learned potential (PET-OMat) chose its cut and starting positions, from which r²SCAN relaxed it, with its middle held. A reconstruction may have been missed.", "The remaining notes are on the crystal's structure and ground state.", "The gap in r²SCAN is typically 20 to 30% too narrow, by our tests."], "caution": "Some of these results are doubtful; see the notes after them.", "values": {"surface_energy_J_per_m2": 0.99, "ionisation_energy_eV": 2.89, "electron_affinity_eV": -1.1, "ionisation_energy_hse06_eV": 3.61, "electron_affinity_hse06_eV": -1.48, "tensile_surface_stress_averaged_over_directions_N_per_m": -0.4, "outer_atoms_move_out_from_slab_middle_A": {"Ba": -0.35}}, "structure": {"cell": {"a": 5.602, "b": 8.142, "c": 8.146, "beta": 89.99}, "sites": [["Ba", "2a", 0.0022, 0, 0.0919], ["Ba", "2a", 0.0144, 0.6757, 0.4176], ["Ga", "2a", 0.4751, 0.4773, 0.6082], ["Ga", "2a", 0.4994, 0.3354, 0.2456], ["Si", "2a", 0.4616, 0.1953, 0.8902], ["O", "2a", 0.2064, 0.9796, 0.3869], ["O", "2a", 0.2531, 0.6953, 0.1038], ["O", "2a", 0.3129, 0.6654, 0.6808], ["O", "2a", 0.318, 0.4144, 0.4157], ["O", "2a", 0.3307, 0.2518, 0.0647], ["O", "2a", 0.3386, 0.0158, 0.8441], ["O", "2a", 0.3494, 0.3217, 0.7543]], "relaxed_in": "r²SCAN", "starting_structure": "a guess, made by putting other elements into another crystal's structure, and relaxing or resizing it with learned potentials", "slab": {"atoms": 72, "thickness_A": 16.8, "surface_cell": {"a": 8.14, "b": 8.15, "gamma": 90.0}}}, "ground_state": {"method": "r²SCAN", "program": "dft", "energy_above_hull_meV_per_atom": 0, "magnetic_order": "none"}, "notes_on_the_results": {"notes": ["Those differ slightly, which adds to the error of any difference between the runs, and can by itself fail a check.", "The slab's lowest empty level lies 1.4 eV below the crystal's conduction band. It isn't counted as a state of the face, since it is bound by under 0.7 eV, if at all, and so probably spreads into the vacuum.", "Another cut of this face gives 1.09 J/m²."]}, "run_times": {"this_property": ["The learned potential PET-OMat, first guess at the structure, which DFT may not use (24 atoms): 15 s on 4 vCPUs (AMD EPYC).", "The learned potential PET-OMat, screening and relaxations of candidate slabs, 4 runs (at most 128 atoms): from 3.6 min (1 face) to 16 min (14 faces) on 16 vCPUs (AMD EPYC), summing to 29 min.", "r²SCAN relaxation in a fixed cell, 9 runs (cell with vacuum): from 24 s (48 atoms, 6 k-points, 7 steps) to 3.1 min (144 atoms, 4 k-points, 10 steps) on 16 vCPUs (AMD EPYC), summing to 8.0 min.", "r²SCAN single point, 10 runs: from 20 s (48 atoms, 9 k-points, cell with vacuum) to 99 s (144 atoms, 6 k-points, cell with vacuum) on 16 vCPUs (AMD EPYC), summing to 6.9 min.", "r²SCAN single point, 7 runs: from 23 s (24 atoms, 36 k-points) to 52 s (48 atoms, 4 k-points, cell with vacuum) on 4 vCPUs (AMD EPYC), summing to 4.2 min.", "r²SCAN single point with band energies, 4 runs (cell with vacuum): from 68 s (72 atoms, 9 k-points, bands at 16 k-points) to 5.4 min (144 atoms, 6 k-points, bands at 14 k-points) on 16 vCPUs (AMD EPYC), summing to 9.2 min.", "r²SCAN single point with band energies, 2 runs (24 atoms, bands at 1 k-point): 14 s (16 k-points) and 17 s (24 k-points) on 4 vCPUs (AMD EPYC).", "HSE06 single point, 4 runs: from 26 s (24 atoms, 16 k-points) to 70 s (48 atoms, 6 k-points, cell with vacuum) on 16 vCPUs (AMD EPYC), summing to 3.6 min.", "r²SCAN single point, 2 runs (72 atoms, cell with vacuum): 2.9 min (12 k-points) and 17 min (70 k-points) on 16 vCPUs (AMD EPYC).", "Together these used 21 vCPU-hours.", "These runs were for 6 cuts of its faces together."]}}